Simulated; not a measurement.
{"formula": "Mg2C", "space_group": "Fm-3m", "property": "Seebeck coefficient against doping and temperature", "of": {"carriers": "electrons"}, "method": {"name": "Boltzmann equation at a constant relaxation time, on HSE06's bands with spin–orbit coupling, as our own script fitted them to its levels and r²SCAN's", "program": "The DFT code and BoltzTraP2 26.3.1"}, "notes": ["BoltzTraP2 interpolated the bands from 313 k-points that symmetry leaves distinct, and misses further points near the edges by about 1 meV.", "Each mass is that of one parabolic band with as many electrons and the same conductivity or Seebeck coefficient.", "While one sign of carrier conducts, the coefficient depends on how the relaxation time changes with energy, and not on its length. The second set of values has scattering in proportion to the density of states, which in doped crystals missed measurements by more, nearly always falling short, and sometimes had the wrong sign.", "The highest power factor is sought among the dopings of 10¹⁷ to 10²¹ per cm³ that give the coefficient the carriers' own sign, and leave the Fermi level within 0.5 eV of the gap.", "Doping only moves the Fermi level in the static crystal's bands, which is crude at 10²¹ per cm³. Phonon drag and polarons are left out, and whether the crystal can be so doped or so heated isn't calculated.", "The remaining notes are on the crystal's structure and ground state.", "The gap in r²SCAN is typically 20 to 30% too narrow, by our tests."], "caution": "Some of these results are doubtful; see the notes after them.", "structure": {"cell": {"a": 5.422}, "sites": [["Mg", "8c", 0.25, 0.25, 0.25], ["C", "4a", 0, 0, 0]], "relaxed_in": "r²SCAN", "starting_structure": "a calculated one from the Materials Cloud three-dimensional crystals database, as copied in the data set Massive Atomic Diversity"}, "values": {"net_doping_per_cm3": [1e+18, 1e+19, 1e+20, 1e+21], "seebeck_coefficient_microvolt_per_K": {"300 K": [-422, -230, -78, null], "600 K": [-512, -316, -138, null], "900 K": [-566, -369, -183, null]}, "seebeck_coefficient_with_scattering_by_density_of_states_microvolt_per_K": {"300 K": [-372, -186, -51, null], "600 K": [-463, -268, -99, null], "900 K": [-515, -319, -138, null]}, "conductivity_over_relaxation_time_1e18_per_ohm_m_s": {"300 K": [0.11, 1.0, 10, null], "600 K": [0.1, 1.0, 9.8, null], "900 K": [0.099, 0.98, 9.6, null]}, "undoped_seebeck_coefficient_microvolt_per_K": {"900 K": -396}, "undoped_seebeck_coefficient_with_scattering_by_density_of_states_microvolt_per_K": {"900 K": -773}, "undoped_conductivity_over_relaxation_time_1e18_per_ohm_m_s": {"900 K": 0.0045}, "undoped_carriers_of_each_sign_per_cm3": {"900 K": 3.5e+16}, "fermi_level_above_the_conduction_band_bottom_eV": {"300 K": [-0.06, 0.01, 0.13, null], "600 K": [-0.18, -0.05, 0.11, null], "900 K": [-0.32, -0.14, 0.08, null]}, "conductivity_mass_in_electron_masses": {"300 K": [0.27, 0.27, 0.28, null], "600 K": [0.28, 0.28, 0.29, null], "900 K": [0.29, 0.29, 0.29, null]}, "seebeck_mass_in_electron_masses": {"300 K": [0.57, 0.57, 0.58, null], "600 K": [0.58, 0.58, 0.59, null], "900 K": [0.59, 0.59, 0.59, null]}, "highest_power_factor_over_relaxation_time_1e10_W_per_m_K2_s": {"300 K": 6.8, "600 K": 19, "900 K": 34}, "doping_at_that_power_factor_per_cm3": {"300 K": 4e+19, "600 K": 1e+20, "900 K": 2e+20}, "seebeck_coefficient_at_that_power_factor_microvolt_per_K": {"300 K": -132, "600 K": -133, "900 K": -135}, "gap_of_these_bands_eV": 1.39}, "ground_state": {"method": "r²SCAN", "program": "dft", "energy_above_hull_meV_per_atom": 161, "magnetic_order": "none"}, "notes_on_the_results": {"notes": ["The bands are r²SCAN's, corrected by a fit to HSE06's own levels at 64 k-points. Near the edges the fit misses a point that is left out of it by about 1 meV, on average.", "The bands have a gap of 1.39 eV, against a gap of 1.11 eV in r²SCAN with spin–orbit coupling.", "Within 0.3 eV of their bottom, the conduction bands have minima at X (3 valleys). Valleys with a barrier of under 15 meV between them count as one.", "The undoped values hang on the gap, and the coefficient above all on the assumption that electrons and holes have the same relaxation time. At 900 K they hold only for a perfect crystal, since a real one's defects can outnumber so few carriers. At 900 K the coefficient can be tens of μV/K off, since the sums count no state over 18 kT from the Fermi level. At 300 and 600 K the gap is too wide for the sums to give them.", "A null Seebeck coefficient at one doping is where the Fermi level would lie over 0.5 eV beyond the gap, which wasn't calculated."], "on_the_method": {"known_error": "In our only tests with gaps over 1 eV in r²SCAN, on three oxides and TiCoSb, whose gaps reach 2.2 eV, it fell short of all 14 measured coefficients, typically by a third."}}, "run_times": {"this_property": ["r²SCAN+SOC single point with band energies, 5 runs (3 atoms, 6×6×6 k-mesh): from 5 s (bands at 45 k-points) to 9 s (bands at 173 k-points) on 4 vCPUs (AMD EPYC), summing to 32 s.", "Gaussian-process model of a hybrid's correction to the bands, 3 runs: 2 s each on 4 vCPUs (AMD EPYC), summing to 6 s.", "HSE06+SOC single point with band energies, 2 runs (3 atoms, 6×6×6 k-mesh, light settings): 16 s (bands at 20 k-points) and 21 s (bands at 28 k-points) on 16 vCPUs (AMD EPYC).", "BoltzTraP2, band interpolation and Boltzmann transport (3 atoms, 4 bands, 313 irreducible k-points): 27 s on 4 vCPUs (AMD EPYC).", "BoltzTraP2, band interpolation and search for valleys (3 atoms, 4 bands, 313 irreducible k-points): 30 s on 4 vCPUs (AMD EPYC).", "Together these used 16 vCPU-minutes."]}}